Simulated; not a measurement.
{"formula": "Co2NbAl", "space_group": "Fm-3m", "property": "Bader charges", "method": {"name": "r²SCAN, with Bader's analysis of the density", "program": "our DFT code", "known_error": "In our tests on over 100 crystals, our DFT code's and VASP's mean charges of an element differed by 0.01 e in the median, and by about 0.3 e at most, in perchlorates, where our DFT code's match a calculation with all the electrons."}, "notes": ["A Bader charge is not an oxidation state: in a salt it's usually smaller, and in an alloy it also counts how the atoms share the space.", "Our own script averages the atoms' charges, and gives any maximum of the density on a bond between two like atoms of a non-metal or metalloid to those atoms.", "Electrons between the atoms, as in an electride, count as an atom's unless the density has a maximum there.", "The remaining notes are on the crystal's structure and ground state.", "r²SCAN can give a metal moments that are too large, or that the real one lacks, and can choose the wrong order."], "structure": {"cell": {"a": 5.935}, "sites": [["Co", "8c", 0.25, 0.25, 0.25], ["Nb", "4a", 0, 0, 0], ["Al", "4b", 0.5, 0.5, 0.5]], "relaxed_in": "r²SCAN", "starting_structure": "a calculated one from the Materials Project"}, "values": {"mean_charges_e": {"Co": -1.32, "Nb": 1.05, "Al": 1.59}, "mean_basin_volumes_Å3": {"Co": 16.0, "Nb": 13.3, "Al": 7.0}}, "ground_state": {"method": "r²SCAN", "program": "our DFT code", "energy_above_hull_meV_per_atom": 0, "magnetic_order": "ferromagnetic"}, "run_times": {"this_property": ["Our DFT code, r²SCAN single point with Bader charges (4 atoms, 16×16×16 k-mesh, spin-polarised): 20 s on 4 vCPUs (AMD EPYC)."]}}